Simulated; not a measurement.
{"formula": "NiF2", "space_group": "Pa-3", "property": "band gap and magnetic moments under pressure", "method": {"name": "r²SCAN+U (U = 2.4 eV on Ni), from cells of slightly less and more volume with the shape and atoms relaxed, at 0 K", "program": "dft", "known_error": "In our tests of r²SCAN on nine mostly stiff crystals without moments, the gap's dE/d ln V was on average 1.0 eV from the measured one and its dE/dP 7 meV per GPa, though a soft crystal's error per GPa can be many times that, and those tests say nothing of a magnet's slopes."}, "notes": ["The remaining notes are on the crystal's structure and ground state.", "In our tests on five chlorides and bromides, the gap in r²SCAN with a U was up to 1.5 eV too narrow. We have tested no fluoride, whose gap may be several eV too narrow.", "r²SCAN+U can choose the wrong magnetic order, or give one to a crystal that really has none."], "caution": "Some of these results are doubtful; see the notes after them.", "structure": {"cell": {"a": 4.956}, "sites": [["Ni", "4a", 0, 0, 0], ["F", "8c", 0.3442, 0.3442, 0.3442]], "relaxed_in": "r²SCAN+U (U = 2.4 eV on Ni)", "starting_structure": "a calculated one from the Alexandria database"}, "values": {"gap_slope_with_pressure_meV_per_GPa": -2.5, "gap_slope_with_log_volume_eV": 0.35, "least_direct_gap_slope_with_log_volume_eV": 0.28, "log_moment_slope_with_log_volume": 0.04, "hydrostatic_bulk_modulus_GPa": 140}, "measured": ["Measured on NiF2 (P42/mnm): bulk modulus 120.7 GPa (adiabatic).", "Measured on NiF2 (P42/mnm): bulk modulus 119 GPa."], "ground_state": {"method": "r²SCAN+U", "program": "dft", "energy_above_hull_meV_per_atom": 41, "band_gap_eV": 4.66, "magnetic_order": "antiferromagnetic"}, "notes_on_the_results": {"notes": ["With 2% less and more volume (steps of 0.02 in ln V), and the shape and atoms relaxed, in the same magnetic order, the pressure changes by +2.92 and −2.68 GPa, which is a bulk modulus of 140 GPa.", "The r²SCAN+U gap changes by −8 meV when squeezed and by +6 meV when stretched, so dE/d ln V is 0.35 eV and dE/dP is −2.5 meV per GPa.", "The least direct gap changes by −7 meV when squeezed and by +5 meV when stretched, so its dE/d ln V is 0.28 eV and its dE/dP is −2.0 meV per GPa.", "The integral of the spin density's size, which is 0.65 μB per atom, changes by −0.08% when squeezed and by +0.08% when stretched, so d ln m/d ln V is 0.04.", "A slope of under 1 eV in the volume is within the method's error, so even its sign is unsure.", "The remaining notes are on the crystal's structure and ground state.", "The crystal lies 41 meV per atom above another structure of this formula, a measured one (COD 2100985) in space group P4_2/mnm."]}, "run_times": {"this_property": ["r²SCAN+U relaxation in a fixed cell, 6 runs (12 atoms, 320 k-points, spin-polarised): from 18 s (1 step) to 33 s (3 steps) on 16 vCPUs (Intel Xeon), summing to 2.9 min.", "r²SCAN+U single point with band energies, 3 runs (12 atoms, 320 k-points, spin-polarised): from 13 s (bands at 46 k-points) to 28 s (bands at 94 k-points) on 16 vCPUs (Intel Xeon), summing to 56 s.", "Together these used 61 vCPU-minutes."]}}